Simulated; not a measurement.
{"formula": "CeCu2Zn3", "space_group": "P6/mmm", "property": "altermagnetism and spin splitting", "method": {"name": "r²SCAN", "program": "dft", "known_error": "Its classing of a given order agreed with a second analysis for all 137 antiferromagnets in our tests, so it is as sure as the calculated order and structure."}, "notes": ["The remaining notes are on the crystal's structure and ground state.", "r²SCAN leaves the 4f electron of trivalent Ce at the Fermi level, which can make an insulator a metal. A partly filled 4f shell has several states in r²SCAN, and a calculation can end in one that is up to 0.1 eV per atom above the lowest.", "r²SCAN can give a metal moments that are too large, or that the real one lacks, and can choose the wrong order."], "values": {"is_altermagnet": false, "largest_spin_moment_within_a_sphere_μB": 0.9}, "structure": {"cell": {"a": 5.199, "c": 4.198}, "sites": [["Ce", "1a", 0, 0, 0], ["Cu", "2c", "1/3", "2/3", 0], ["Zn", "3g", 0.5, 0, 0.5]], "relaxed_in": "r²SCAN", "starting_structure": "a measured one from the Crystallography Open Database"}, "ground_state": {"method": "r²SCAN", "program": "dft", "energy_above_hull_meV_per_atom": 0, "magnetic_order": "antiferromagnetic"}, "notes_on_the_results": {"notes": ["In the calculated order, spins are parallel out to 4.20 Å, and opposed in 2/3 of the Ce–Ce pairs at 5.20 Å and in 2/3 at 6.68 Å. The real crystal's pattern can be another.", "It isn't an altermagnet, since a translation takes one spin's atoms to the other's, which makes the two spins' bands the same at every k-point. None of the orders that were searched is one."]}}